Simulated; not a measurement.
{"formula": "NiPd2", "space_group": "I4/mmm", "property": "surface energy and work function", "of": {"face": "(1 0 1)", "terminations": ["Pd, with Pd at 0.83 Å beneath it as cut", "Ni, with Pd at 0.91 Å beneath it as cut"]}, "method": {"name": "r²SCAN on a slab", "program": "dft", "known_error": "In our r²SCAN tests on four faces of Fe and Ni, work functions were 0.25 to 1.0 eV too low, and Fe's mean surface energy matched measurement; other magnets' are untested."}, "notes": ["The slab was started in the crystal's magnetic order, and no other was tried at the face.", "The surface stress is rough: in our test on one face of a metal, it went from 0.8 to 1.9 N/m with the mesh and the thickness.", "The moments are sizes, for each element's outermost atoms, however deep those lie. Each is within a sphere whose radius is about 0.4 of its atom's shortest bond, so a change in that bond at the face changes the value by that alone.", "The slab's two sides differ, so its energy and stress are their means, and any pair of numbers is in the order of the terminations.", "The slab is bare and stoichiometric. A learned potential (PET-OMat) chose its cut and starting positions, from which r²SCAN relaxed it, with its middle held. A reconstruction may have been missed, and no other thickness was tried.", "The remaining notes are on the crystal's structure and ground state.", "r²SCAN can give a metal moments that are too large, or that the real one lacks, and can choose the wrong order."], "caution": "Some of these results are doubtful; see the notes after them.", "values": {"mean_surface_energy_J_per_m2": 1.83, "work_function_eV": [4.66, 4.47], "mean_tensile_surface_stress_averaged_over_directions_N_per_m": 1.7, "outer_atoms_move_out_from_slab_middle_A": [{"Pd": -0.08}, {"Ni": -0.2}], "moment_within_spheres_of_topmost_atoms_μB": [{"Pd": 0.33, "Ni": 1.21}, {"Pd": 0.3, "Ni": 1.19}], "their_moment_within_spheres_in_the_crystal_μB": [{"Pd": 0.32, "Ni": 1.08}, {"Pd": 0.32, "Ni": 1.08}]}, "structure": {"cell": {"a": 2.742, "c": 10.868}, "sites": [["Ni", "2a", 0, 0, 0], ["Pd", "4e", 0, 0, 0.3438]], "relaxed_in": "r²SCAN", "starting_structure": "a calculated one from the Alexandria database", "slab": {"atoms": 12, "thickness_A": 10.6, "surface_cell": {"a": 2.74, "b": 5.77, "gamma": 103.7}}}, "ground_state": {"method": "r²SCAN", "program": "dft", "energy_above_hull_meV_per_atom": 4, "magnetic_order": "ferromagnetic"}, "notes_on_the_results": {"notes": ["The crystal itself has a stress across the face that comes to 0.6 N/m, so the surface stress may be off by about as much.", "The cut breaks 26.0 Ni–Pd (2.58 Å), 26.0 Pd–Pd (2.74 to 2.81 Å) and 6.5 Ni–Ni (2.74 Å) bonds per nm², for the two new faces together.", "Another cut of this face gives 1.8 J/m²."]}, "run_times": {"this_property": ["The learned potential PET-OMat, first guess at the structure, which DFT may not use (3 atoms): 11 s on 4 vCPUs (AMD EPYC).", "The learned potential PET-OMat, screening and relaxations of candidate slabs, 3 runs (at most 96 atoms): from 17 s (1 face) to 49 s (13 faces) on 16 vCPUs (AMD EPYC), summing to 85 s.", "r²SCAN relaxation in a fixed cell, 4 runs (spin-polarised, cell with vacuum): from 13 s (9 atoms, 196 k-points, 3 steps) to 3.5 min (24 atoms, 56 k-points, 5 steps) on 16 vCPUs, summing to 8.2 min.", "r²SCAN single point, 4 runs (spin-polarised): from 63 s (9 atoms, 400 k-points, cell with vacuum) to 5.1 min (3 atoms, 5,000 k-points) on 4 vCPUs (Intel Xeon), summing to 13 min.", "r²SCAN single point, 4 runs (spin-polarised): from 81 s (6 atoms, 2,500 k-points) to 2.0 min (12 atoms, 200 k-points, cell with vacuum) on 16 vCPUs (Intel Xeon), summing to 7.2 min.", "Together these used 5.4 vCPU-hours.", "These runs were for 4 cuts of its faces together."]}}